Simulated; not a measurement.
{"material": "amorphous Zr₅₄La₃₈Ba₈ oxide", "nominal_atomic_percent": {"Ba": 2.93, "La": 13.92, "O": 63.37, "Zr": 19.78}, "how_its_cells_were_made": "The learned potential PET-MAD-S 1.6 cooled 6 melts of about 101 atoms (starting temperature 3800 to 4300 K) at 84 to 96 K/ps, with its pressure corrected to DFT's, to 45% of their starting temperature, and then to 300 K in a few ps. VASP, in r²SCAN+rVV10 without spin, then relaxed each glass's atoms and volume at 0 K. Springs kept the hot anions from pairing. So fast a quench leaves more disorder than a real glass has, and the composition may really crystallise or unmix.", "cell": "Number 5 of 6. One cell's values scatter about the glass's.", "atoms_in_the_cell": {"Ba": 3, "La": 14, "O": 64, "Zr": 20}, "structure": {"method": "A learned potential's quench, last relaxed in r²SCAN+rVV10 by our DFT code.", "cubic_cell_side_angstrom": 11.468, "positions_angstrom": {"Ba": [[0.42, 5.27, 1.19], [4.95, 1.93, 6.72], [8.72, 7.57, 6.86]], "La": [[7.93, 6.64, 2.3], [8.36, 11.26, 8.96], [8.62, 3.53, 8.74], [10.48, 1.9, 3.1], [5.62, 2.08, 10.43], [4.53, 5.05, 0.98], [6.98, 9.96, 4.01], [5.24, 8.64, 6.79], [3.21, 7.96, 3.04], [2.26, 3.12, 4.11], [11.29, 9.0, 10.13], [5.66, 1.61, 2.88], [2.69, 10.91, 8.82], [8.54, 10.96, 1.14]], "O": [[9.21, 2.81, 5.11], [3.87, 7.08, 8.15], [1.48, 0.27, 11.37], [2.93, 7.93, 5.66], [2.8, 6.67, 0.69], [5.28, 3.37, 4.36], [0.34, 3.66, 8.0], [7.33, 7.04, 11.44], [7.52, 1.51, 7.59], [1.96, 10.01, 3.61], [7.88, 1.77, 10.61], [2.07, 8.84, 9.71], [0.44, 0.03, 8.84], [6.69, 6.95, 8.54], [4.58, 9.64, 4.39], [3.63, 4.27, 7.64], [4.02, 10.77, 6.93], [10.16, 1.81, 0.77], [8.93, 8.41, 9.74], [1.41, 1.39, 2.31], [4.68, 5.79, 10.32], [1.85, 5.61, 9.26], [11.22, 6.66, 10.18], [11.32, 7.86, 7.6], [0.1, 3.91, 3.76], [3.41, 5.33, 4.55], [5.35, 5.94, 6.37], [1.19, 6.03, 6.41], [6.27, 3.34, 1.0], [8.67, 8.97, 2.53], [9.23, 4.08, 2.33], [6.27, 3.72, 8.75], [9.95, 0.18, 6.8], [3.24, 9.79, 1.32], [3.54, 1.14, 4.54], [5.43, 6.38, 2.78], [7.67, 5.27, 4.38], [2.81, 3.67, 1.87], [9.07, 11.36, 4.41], [0.49, 1.29, 5.39], [6.98, 10.3, 10.92], [7.96, 1.47, 2.26], [9.4, 5.71, 8.7], [9.98, 10.95, 10.76], [6.54, 0.69, 4.98], [6.1, 10.75, 1.92], [6.91, 9.61, 8.2], [2.23, 1.79, 7.95], [4.79, 8.64, 10.64], [10.58, 8.88, 4.95], [0.3, 9.15, 1.13], [10.18, 1.84, 8.97], [11.04, 10.84, 2.96], [9.98, 7.05, 1.03], [6.85, 8.17, 5.24], [8.84, 4.48, 10.97], [1.0, 2.86, 10.77], [10.15, 5.41, 6.32], [0.97, 7.5, 3.62], [3.55, 3.2, 10.6], [4.55, 0.06, 10.04], [9.9, 6.61, 3.58], [1.23, 10.09, 6.17], [4.24, 1.08, 0.95]], "Zr": [[11.17, 1.16, 10.6], [8.33, 3.03, 0.87], [11.41, 5.86, 8.14], [11.0, 10.86, 5.11], [5.68, 5.28, 4.51], [3.1, 10.76, 5.11], [5.37, 5.48, 8.48], [2.47, 2.08, 0.63], [1.39, 10.73, 1.81], [4.85, 10.47, 0.32], [9.77, 4.82, 4.52], [3.14, 7.24, 10.2], [10.69, 8.36, 2.76], [8.33, 1.2, 5.75], [0.85, 8.03, 5.75], [0.21, 1.57, 7.46], [6.79, 8.44, 10.01], [2.19, 3.63, 9.06], [3.14, 5.97, 6.43], [9.21, 6.5, 10.62]]}}, "density": {"method": "The volume that VASP's r²SCAN+rVV10 gave after the learned potential's quench.", "known_error": "It was 4% from the measured density (root mean square) in 45 oxide glasses and dense films.", "g_per_cm3": 5.73}, "thermal_conductivity": {"method": "Calculated by the harmonic theory of Allen and Feldman, in r²SCAN+rVV10 without spin, by our plane-wave PAW DFT code. That relaxed the cell's atoms again at its volume, to 0.003 eV/Å, and found its force constants by perturbation theory, at 500 eV and Γ. They were interpolated to 4×4×4 wavevectors, with the long-ranged forces of the Born charges. A mode's diffusivity sums its couplings to the others by the heat flux, and we gave that sum's delta function a Gaussian's standard deviation of 0.96 meV, which is four spacings of the lower half of the modes. The modes have Bose–Einstein statistics, and the structure is frozen at every temperature. Anharmonicity, the long free paths of sound waves, any electrons' heat and a film's interfaces are left out.", "known_error": "It usually reads low, and it failed its check on films. For about 55 bulk oxide glasses at room temperature, it gave a median 0.8 of the measured value, and 0.65 to 1.1 for eight in ten. About a quarter of those were measured as diffusivities, which we multiplied by our own heat capacities. For 19 oxide and nitride films the median was 0.8 too, but that range was 0.5 to 1.6, and it predicted the changes between one laboratory's films no better than assuming none. In–Zn and In–Ga–Zn oxides read 0.45 to 0.75, and no oxide of Hf or Zr could be checked. Other temperatures are nearly unchecked, and the cold values can be much lower still, as Si₃N₄'s was at 100 K.", "at_300_k_w_per_m_k": 0.782, "along_x_y_and_z_at_300_k_w_per_m_k": [0.812, 0.801, 0.732], "by_temperature_w_per_m_k": {"100 K": 0.415, "150 K": 0.564, "200 K": 0.667, "250 K": 0.735, "300 K": 0.782, "400 K": 0.837, "500 K": 0.866, "600 K": 0.884}}, "dielectric_response": {"method": "Perturbation theory in r²SCAN+rVV10 by our DFT code, on a shifted 2×2×2 mesh, with the ions' part from the harmonic modes at Γ. One soft mode can dominate that part in a cell.", "known_error": "These weren't themselves checked against measurements. In 356 oxide cells both constants were a median 2% above those of a method in VASP, whose static constant erred by about 25% against measured oxides. That one was 1.6 to 1.8 times too high for five of nine films with much La or Zr, and only 0.4 to 0.6 of the four highest measured constants, those of Nb₂O₅, SrTa₂O₆, LaLuO₃ and a bismuth borate.", "electronic_dielectric_constant": 4.32, "static_dielectric_constant": 26.5, "mean_born_charges_e": {"Ba": 2.78, "La": 4.2, "O": -2.6, "Zr": 4.94}}, "run_times": ["r²SCAN+rVV10 relaxation, perturbation theory with a field and Allen–Feldman sums in our DFT code (101 atoms): 688 s on 16 vCPUs (AMD EPYC)."]}